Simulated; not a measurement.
{"series": "Capture at the levels of As_Si–Mg_Si in α-quartz SiO₂", "what_changes": "the charge", "about": "These values are gathered from the members' own records, and the series may have further members that aren't given here. A pair of members is compared in the methods that have both. The methods disagree on it if two put it in opposite orders, each by more than any stated margin, and it's otherwise too close to tell if one is within that margin. Signs are counted likewise. A percentage is null where the mean size is within the margin. Agreement between methods doesn't show that they're right.", "quantities": [{"quantity": "the level above the valence band, in eV", "methods_and_checks": ["DFT, in supercells of 120 to 224 sites, with the screened hybrid HSE06, r²SCAN with 1/ε∞ of exact exchange (DD-r²SCAN), the middle-range hybrid HISS and plain r²SCAN. Each has its own band edges and its own curves, along the line between the two charges' minima. A small v is a vacancy. HSE06's levels passed their lab check, missing 55 measured ones, mostly in Si, Ge and GaN, by 0.13 eV on average (10% of the gap), while HISS's and r²SCAN's failed it. HSE06's differences within a host missed by 0.14 eV, nearly their own mean size, its only three in oxides were about 0.4 eV too shallow, and no gate oxide or silicon nitride was checked."], "members": [{"member": "(+2/+1)", "note": "Its own record has further notes. In As_Si–Mg_Si(+2), Mg has left its site. In As_Si–Mg_Si(+1), Mg has left its site. It's outside the gap in r²SCAN.", "HSE06": 0.67, "DD-r²SCAN": 2.46, "HISS": 1.33}, {"member": "(+1/0)", "note": "Its own record has further notes. In As_Si–Mg_Si(+1), Mg has left its site.", "HSE06": 1.39}, {"member": "(0/-1)", "note": "Its own record has further notes.", "HSE06": 2.12}, {"member": "(-1/-2)", "note": "-2 is never the stable charge. Its own record has further notes.", "HSE06": 6.61, "DD-r²SCAN": 8.5, "HISS": 7.53, "r²SCAN": 5.55}, {"member": "(-2/-3)", "note": "-2 is never the stable charge. Its own record has further notes.", "HSE06": 6.29, "DD-r²SCAN": 8.2, "HISS": 7.05, "r²SCAN": 5.39}]}, {"quantity": "the mean of the two charges' relaxation energies, in eV", "methods_and_checks": ["DFT, in supercells of 120 to 224 sites, with the screened hybrid HSE06, r²SCAN with 1/ε∞ of exact exchange (DD-r²SCAN), the middle-range hybrid HISS and plain r²SCAN. Each has its own band edges and its own curves, along the line between the two charges' minima. A small v is a vacancy. These missed their lab check: 20 in HSE06, mostly in GaN, were too large by 0.17 eV on average (53% of their mean), as an offset and not a factor, though changes within a host were good to 28%."], "members": [{"member": "(+2/+1)", "note": "Its own record has further notes. In As_Si–Mg_Si(+2), Mg has left its site. In As_Si–Mg_Si(+1), Mg has left its site. In r²SCAN the relaxation energy of As_Si–Mg_Si(+2) is from a calculated point that the curves leave out, where the carrier has partly spread.", "HSE06": 1.53, "DD-r²SCAN": 1.76, "HISS": 1.72}, {"member": "(+1/0)", "note": "Its own record has further notes. In As_Si–Mg_Si(+1), Mg has left its site.", "HSE06": 3.86}, {"member": "(0/-1)", "note": "Its own record has further notes.", "HSE06": 1.26}, {"member": "(-1/-2)", "note": "-2 is never the stable charge. Its own record has further notes. HSE06's, HISS's and r²SCAN's rest on an extended curve. In DD-r²SCAN the relaxation energy of As_Si–Mg_Si(-2) is from a calculated point that the curves leave out, where the carrier has partly spread.", "DD-r²SCAN": 3.0, "HISS": 3.27}, {"member": "(-2/-3)", "note": "-2 is never the stable charge. Its own record has further notes.", "HSE06": 1.8, "HISS": 1.98, "r²SCAN": 1.71}]}, {"quantity": "the classical barrier to capturing an electron, in eV, where the level is in the gap and the curves give one under 2.5", "methods_and_checks": ["DFT, in supercells of 120 to 224 sites, with the screened hybrid HSE06, r²SCAN with 1/ε∞ of exact exchange (DD-r²SCAN), the middle-range hybrid HISS and plain r²SCAN. Each has its own band edges and its own curves, along the line between the two charges' minima. A small v is a vacancy. These missed their lab check: half of 16 in HSE06 were 0.12 to 2.3 eV where the measured activation energy is under 0.09, so a high one doesn't show that the real capture is slow."], "members": [{"member": "(+2/+1)", "note": "Its own record has further notes. In As_Si–Mg_Si(+2), Mg has left its site. In As_Si–Mg_Si(+1), Mg has left its site. HSE06's is over 2.5."}, {"member": "(+1/0)", "note": "Its own record has further notes. In As_Si–Mg_Si(+1), Mg has left its site. HSE06's rests on an extended curve."}, {"member": "(0/-1)", "note": "Its own record has further notes. HSE06's rests on an extended curve."}, {"member": "(-1/-2)", "note": "-2 is never the stable charge. Its own record has further notes. HSE06's, DD-r²SCAN's and HISS's rest on an extended curve."}, {"member": "(-2/-3)", "note": "-2 is never the stable charge. Its own record has further notes.", "HSE06": 0.02, "DD-r²SCAN": 0.01, "HISS": 0.0, "r²SCAN": 0.05}]}, {"quantity": "the classical barrier to capturing a hole, in eV, where the level is in the gap and the curves give one under 2.5", "methods_and_checks": ["DFT, in supercells of 120 to 224 sites, with the screened hybrid HSE06, r²SCAN with 1/ε∞ of exact exchange (DD-r²SCAN), the middle-range hybrid HISS and plain r²SCAN. Each has its own band edges and its own curves, along the line between the two charges' minima. A small v is a vacancy. These missed their lab check: half of 16 in HSE06 were 0.12 to 2.3 eV where the measured activation energy is under 0.09, so a high one doesn't show that the real capture is slow."], "members": [{"member": "(+2/+1)", "note": "Its own record has further notes. In As_Si–Mg_Si(+2), Mg has left its site. In As_Si–Mg_Si(+1), Mg has left its site.", "HISS": 0.02}, {"member": "(+1/0)", "note": "Its own record has further notes. In As_Si–Mg_Si(+1), Mg has left its site."}, {"member": "(0/-1)", "note": "Its own record has further notes. HSE06's is not found, as the level stops moving."}, {"member": "(-1/-2)", "note": "-2 is never the stable charge. Its own record has further notes. HSE06's is not found, as too few points count."}, {"member": "(-2/-3)", "note": "-2 is never the stable charge. Its own record has further notes. HSE06's is over 2.5."}]}]}